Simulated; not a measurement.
{"formula": "Fe3Pt2", "space_group": "P4/mmm", "property": "optical response and colour of a metal", "method": {"name": "r²SCAN", "program": "dft", "known_error": "In our tests on 21 metals, its reflectance near 633 nm missed the measured one by 4 percentage points in the median, but by 19 to 28 in copper, TiN and AuAl₂, and in an earlier test by 38 in VN."}, "notes": ["The spectrum is that of independent particles, without local fields or spin–orbit coupling. The free electrons' damping isn't calculated, but taken as 0.1 eV. The transitions between bands are smeared by 0.1 eV, and their lifetimes, which would smooth peaks and dips, are left out.", "A reflectance is a flat surface's at normal incidence, and the colour is that of its mirror reflection in daylight. They and ε are means over polarisations. The film is free-standing and has that mean ε, and the sunlight is AM1.5G. The sphere is far smaller than the wavelength, and a value for a range is a mean over photon energy.", "These are the figures of the magnetic order that is given, and can change much with that order. The plasma energy and colour can be far off if the moments are false.", "The lowest plasmon is taken as the first energy at which ε₁ rises through zero with an ε₂ under 2, or under 5 if that zero is sharp. The strongest peak of energy loss can lie far higher. Over 8 eV ε₁ often grazes zero, so the plasmon can be many eV wide, and another zero could have counted. Its energy hasn't been tested against measurement.", "The remaining notes are on the crystal's structure and ground state.", "r²SCAN puts the magnetic metals Cr, Fe and Co too low in energy beside many of their compounds, so one that has been made can seem unstable, most of all where that element is among its competing phases.", "r²SCAN can give a metal moments that are too large, or that the real one lacks, and can choose the wrong order."], "structure": {"cell": {"a": 2.762, "c": 17.739}, "sites": [["Fe", "1a", 0, 0, 0], ["Fe", "1d", 0.5, 0.5, 0.5], ["Fe", "2g", 0, 0, 0.2076], ["Fe", "2g", 0, 0, 0.4126], ["Pt", "2h", 0.5, 0.5, 0.1032], ["Pt", "2h", 0.5, 0.5, 0.3131]], "relaxed_in": "r²SCAN", "starting_structure": "a guess, made by putting other elements into another crystal's structure, and relaxing or resizing it with learned potentials"}, "values": {"unscreened_plasma_energy_of_free_electrons_eV": 6.08, "least_unscreened_plasma_energy_over_polarisations_eV": 5.3, "polarisation_of_plasmon_and_onset": "across c", "lowest_plasmon_eV": 22.46, "interband_onset_eV": null, "reflectance_percent": {"450 nm": 58, "550 nm": 60, "633 nm": 58, "650 nm": 57}, "permittivity_at_633_nm": {"ε1": 1.7, "ε2": 28}, "interband_ε2": {"0.5 eV": 31, "0.75 eV": 33, "1 eV": 21, "1.25 eV": 21, "1.5 eV": 23, "2 eV": 27, "3 eV": 17, "5 eV": 6.9}, "colour_CIELAB": {"L*": 81, "a*": -2, "b*": 1, "C*": 2}, "sunlight_absorbed_by_an_opaque_piece_percent": 38, "daylight_through_a_10_nm_film_percent": 16, "width_of_hyperbolic_range_eV": 0.0, "absorption_of_a_small_sphere_in_water_um2_per_um3": {"400 to 700 nm": 12, "700 to 1350 nm": 5.5}, "mean_interband_ε2_from_800_to_2500_nm": 26}, "ground_state": {"method": "r²SCAN", "program": "dft", "energy_above_hull_meV_per_atom": 16, "magnetic_order": "ferromagnetic"}, "notes_on_the_results": {"notes": ["The free electrons' plasma energy is 6.08 eV (6.4 across c and 5.3 along c). The plasmon is given for light polarised across c, where the crystal conducts best. That polarisation's ε₁ first rises through zero at 1.28 eV, but with an ε₂ of 24 that is too damped to count as a plasmon. The lowest zero that is sharp, or has little loss, is the plasmon at 22.46 eV.", "Up to 8 eV, the mean ε₂ of the transitions between bands has a local peak of 27 at 2.0 eV. For light polarised across c, the ε₂ of the transitions between bands is already over 1 at 0.3 eV, the lowest energy that is looked at, so no onset is given. A clear window, in which it stays under 1 just above the plasmon, is looked for only where the plasmon lies under 5 eV.", "At 633 nm, depending on the polarisation, it reflects 60% across c and 53% along c, a contrast of 7 points.", "The absorption of a small sphere of it in water has no strong, clear peak between 0.5 and 5 eV, but rises to 77 μm² per μm³ by 5 eV. The sphere's plasmon needs ε₁ near −3.5 and a small ε₂.", "From 1.28 eV to 1.60 eV, ε₁ is negative for one polarisation and positive for another, and that is the widest of several such stretches. But to count as hyperbolic it has to be larger in size than ε₂ in both, and no such range is 0.05 eV wide. Within that stretch it comes nearest at 1.47 eV, where ε is 5.1 + 27i across c and −3.6 + 18i along c."]}, "run_times": {"this_property": ["r²SCAN single point with independent-particle optics (10 atoms, 676 k-points, 93 empty bands, spin-polarised): 37 min on 16 vCPUs (AMD EPYC)."]}}